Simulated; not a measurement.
{"formula": "InGaTe3", "space_group": "Cc", "property": "Seebeck coefficient against doping and temperature", "of": {"carriers": "electrons"}, "method": {"name": "Boltzmann equation at a constant relaxation time, on r²SCAN's bands with spin–orbit coupling and without rVV10", "program": "The DFT code and BoltzTraP2 26.3.1", "known_error": "In our tests on 18 doped crystals with gaps under 1 eV in r²SCAN, it missed 76 measured coefficients by 24 μV/K in the median, and nine in ten by under 100."}, "notes": ["BoltzTraP2 interpolated the bands from 463 k-points that symmetry leaves distinct, and misses further points near the edges by about 1 meV.", "Each mass is that of one parabolic band with as many electrons and the same conductivity or Seebeck coefficient. Those are of the electrons alone, and count the undoped crystal's own among them.", "The values without an axis are for grains of all orientations side by side. In so low a symmetry the axes are the conductivity's principal ones, which are found anew at each doping and temperature.", "While one sign of carrier conducts, the coefficient depends on how the relaxation time changes with energy, and not on its length. The second set of values has scattering in proportion to the density of states, which in doped crystals missed measurements by more, nearly always falling short, and sometimes had the wrong sign.", "Doping only moves the Fermi level in the static crystal's bands, which is crude at 10²¹ per cm³. Phonon drag and polarons are left out, and whether the crystal can be so doped or so heated isn't calculated.", "The remaining notes are on the crystal's structure and ground state.", "Without spin–orbit coupling, a narrow gap in r²SCAN+rVV10 of a compound of Sb, Te, Hg or Tl can be too wide as well as too narrow.", "With spin–orbit coupling a gap in r²SCAN+rVV10 is usually too narrow, so it needn't be nearer the real one than the gap without."], "caution": "Some of these results are doubtful; see the notes after them.", "structure": {"cell": {"a": 7.439, "b": 12.891, "c": 7.454, "beta": 110.14}, "sites": [["In", "4a", 0, 0.0895, 0], ["Ga", "4a", 0.0264, 0.2515, 0.5003], ["Te", "4a", 0.1097, 0.4162, 0.3521], ["Te", "4a", 0.1444, 0.2715, 0.8813], ["Te", "4a", 0.18, 0.085, 0.4014]], "relaxed_in": "r²SCAN+rVV10", "starting_structure": "a calculated one, made by putting other elements into a structure from the Materials Project or the Crystallography Open Database and relaxing it with the learned potential PET-OMat"}, "values": {"net_doping_per_cm3": [1e+18, 1e+19, 1e+20, 1e+21], "seebeck_coefficient_microvolt_per_K": {"300 K": [-477, -285, -125, -44], "600 K": [-587, -390, -206, -81], "900 K": [-502, -453, -265, -112]}, "seebeck_coefficient_with_scattering_by_density_of_states_microvolt_per_K": {"300 K": [-392, -203, -72, -10], "600 K": [-502, -308, -134, -25], "900 K": [-309, -366, -183, -46]}, "seebeck_coefficient_by_axis_microvolt_per_K": {"best conducting": {"300 K": [-485, -292, -129, -42], "600 K": [-591, -394, -208, -78], "900 K": [-540, -454, -264, -108]}, "second": {"300 K": [-459, -268, -113, -51], "600 K": [-572, -376, -195, -87], "900 K": [-404, -444, -259, -115]}, "third": {"300 K": [-474, -282, -128, -43], "600 K": [-591, -395, -211, -87], "900 K": [-483, -461, -274, -125]}}, "conductivity_over_relaxation_time_1e18_per_ohm_m_s": {"300 K": [0.073, 0.73, 7.1, 53], "600 K": [0.068, 0.67, 6.5, 51], "900 K": [0.079, 0.61, 5.9, 48]}, "conductivity_over_relaxation_time_by_axis_1e18_per_ohm_m_s": {"best conducting": {"300 K": [0.13, 1.3, 14, 100], "600 K": [0.13, 1.3, 13, 100], "900 K": [0.15, 1.2, 11, 93]}, "second": {"300 K": [0.053, 0.51, 4.5, 29], "600 K": [0.042, 0.42, 3.9, 28], "900 K": [0.051, 0.36, 3.4, 27]}, "third": {"300 K": [0.034, 0.34, 3.2, 26], "600 K": [0.031, 0.31, 3.1, 26], "900 K": [0.039, 0.29, 2.9, 25]}}, "undoped_seebeck_coefficient_microvolt_per_K": {"600 K": -95, "900 K": -127}, "undoped_seebeck_coefficient_with_scattering_by_density_of_states_microvolt_per_K": {"600 K": 272, "900 K": 121}, "undoped_seebeck_coefficient_by_axis_microvolt_per_K": {"best conducting": {"600 K": -53, "900 K": -146}, "second": {"600 K": -250, "900 K": -130}, "third": {"600 K": -30, "900 K": -62}}, "undoped_conductivity_over_relaxation_time_1e18_per_ohm_m_s": {"600 K": 0.0017, "900 K": 0.048}, "undoped_conductivity_over_relaxation_time_by_axis_1e18_per_ohm_m_s": {"best conducting": {"600 K": 0.003, "900 K": 0.084}, "second": {"600 K": 0.0012, "900 K": 0.035}, "third": {"600 K": 0.00083, "900 K": 0.025}}, "undoped_carriers_of_each_sign_per_cm3": {"600 K": 1.3e+16, "900 K": 4.5e+17}, "fermi_level_above_the_conduction_band_bottom_eV": {"300 K": [-0.07, -0.01, 0.09, 0.3], "600 K": [-0.21, -0.09, 0.05, 0.29], "900 K": [-0.36, -0.2, 0.0, 0.27]}, "conductivity_mass_in_electron_masses": {"300 K": [0.39, 0.39, 0.4, 0.53], "600 K": [0.42, 0.42, 0.43, 0.55], "900 K": [0.46, 0.46, 0.48, 0.58]}, "seebeck_mass_in_electron_masses": {"300 K": [0.88, 0.9, 1.0, 1.5], "600 K": [1.0, 1.0, 1.1, 1.4], "900 K": [1.1, 1.2, 1.2, 1.4]}, "highest_power_factor_over_relaxation_time_1e10_W_per_m_K2_s": {"300 K": 11, "600 K": 34, "900 K": 62}, "doping_at_that_power_factor_per_cm3": {"300 K": 1e+20, "600 K": 8e+20, "900 K": 7e+20}, "seebeck_coefficient_at_that_power_factor_microvolt_per_K": {"300 K": -121, "600 K": -90, "900 K": -129}, "with_a_coefficient_of_at_least_100_microvolt_per_K": {"highest_power_factor_over_relaxation_time_1e10_W_per_m_K2_s": {"600 K": 34}, "doping_at_that_power_factor_per_cm3": {"600 K": 6e+20}, "seebeck_coefficient_at_that_power_factor_microvolt_per_K": {"600 K": -100}}, "gap_of_these_bands_eV": 0.83}, "ground_state": {"method": "r²SCAN+rVV10", "program": "dft", "energy_above_hull_meV_per_atom": 3, "magnetic_order": "none"}, "notes_on_the_results": {"notes": ["The undoped crystal's own electrons and holes change the coefficient by 10 μV/K or more up to 10¹⁸ per cm³ at 900 K, and the second set's often at heavier doping and lower temperature too. Those values hang on the gap, and on giving electrons and holes the same relaxation time. r²SCAN usually makes a gap too narrow. HSE06 gives these bands a gap of 1.18 eV.", "The bands have a gap of 0.83 eV, against a gap of 0.98 eV without spin–orbit coupling.", "Within 0.3 eV of their bottom, the conduction bands have minima at a point near k = (0.35, 0.98, −0.35) (2 valleys), at Γ (one valley, 0.09 eV higher), at Γ (one valley, 0.20 eV higher) and at a point near k = (0.42, 0.75, −0.45) (4 valleys, in one spin–orbit branch, 0.23 eV higher). Here k is in the reciprocal axes of the conventional cell. Valleys with a barrier of under 15 meV between them count as one. Where the coupling parts the spins, a valley that is named for a point may lie beside it.", "The undoped values hang on the gap, and the coefficient above all on the assumption that electrons and holes have the same relaxation time. At 600 and 900 K the two sets disagree even in its sign, so the bands alone don't settle it. At 600 K they hold only for a perfect crystal, since a real one's defects can outnumber so few carriers. At 300 K the gap is too wide for the sums to give them.", "The highest power factor is sought among the dopings of 10¹⁷ to 10²¹ per cm³ that give the coefficient the carriers' own sign, and leave the Fermi level within 0.5 eV of the gap. At 600 K its coefficient is under 100 μV/K in size, so the carriers' own conduction of heat would leave a poor thermoelectric."]}, "run_times": {"this_property": ["r²SCAN single point, 2 runs (10 atoms): 10 s (3×3×3 k-mesh) and 31 s (5×5×5 k-mesh) on 4 vCPUs.", "r²SCAN single point with band energies (10 atoms, 3×3×3 k-mesh, bands at 77 k-points): 15 s on 16 vCPUs (AMD EPYC).", "r²SCAN single point with band energies (10 atoms, 3×3×3 k-mesh, bands at 24 k-points): 23 s on 4 vCPUs (AMD EPYC).", "r²SCAN+SOC single point with band energies, 5 runs (10 atoms, 3×3×3 k-mesh): from 29 s (bands at 35 k-points) to 1.9 min (bands at 158 k-points) on 16 vCPUs (AMD EPYC), summing to 5.5 min.", "BoltzTraP2, band interpolation and Boltzmann transport (10 atoms, 16 bands, 463 irreducible k-points): 21 s on 4 vCPUs (Intel Xeon).", "BoltzTraP2, band interpolation and search for valleys (10 atoms, 16 bands, 463 irreducible k-points): 16 s on 4 vCPUs (Intel Xeon).", "Together these used 98 vCPU-minutes."]}}